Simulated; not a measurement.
{"material": "monolayer GeS on Mo(111)", "family": "contacts to monolayer semiconductors", "design": {"channel": "GeS", "contact": "Mo", "face": "(111)"}, "system": "monolayer GeS on Mo(111)", "channel": "GeS", "contact": "Mo", "contact_structure": "bcc", "contact_face": "(111)", "method": "One unstrained sheet on a slab of the contact, relaxed in r²SCAN+rVV10 by our DFT code, with 0.1 eV of Gaussian smearing, from a structure that the learned potential PET-MAD had chosen and relaxed. The free sheet's HSE06 band edges, with spin–orbit shifts from r²SCAN in VASP, are placed by the electrostatic potential at the sheet's innermost atoms. The values are the cells' weighted mean.", "check_against_measurements": {"summary": "Against published spectra of 18 monolayers on clean conductors (such as those of Bruix et al.), hole barriers were 0.20 eV off (root mean square, and 0.64 at worst), and the change from one channel to another 0.13 eV off, while three monolayer transistors' electron barriers (Xing et al. and Liu et al.) were 0.16 to 0.63 eV under the calculated ones. The change from one contact to another is much less sure: in those spectra it was 0.23 eV off, no better than predicting no change (0.20), and in devices, mostly of thicker flakes that were calculated as one sheet, it was 0.34 eV off against 0.42, a gain that rests on one laboratory's series, with only 5 of 14 large calculated changes measured at half their size or more. One more measured contact gave no result, as its relaxation didn't settle. A later comparison, with one spectrum each of MoSSe, WSSe, PtTe₂, phosphorene, arsenene and PbI₂ (such as that of Sakano et al.), was worse: their hole barriers were 0.38 eV off (0.73 for phosphorene), and a change of channel 0.41 eV, against 0.73 for predicting none. Beyond those, only the dichalcogenides of Mo and W, PtSe₂, InSe and GaSe were compared. The other properties, the metallic compounds and most of the other contacts weren't.", "properties": {"electron barrier": {"bar": "missed, with an error of 0.23 eV in a change of contact in spectra, against 0.20 for predicting no change, though it met the bar in devices and, over all the spectra, for a change of channel", "least_change_taken_as_resolved": "0.45 eV"}, "hole barrier": {"bar": "missed, with an error of 0.23 eV in a change of contact in spectra, against 0.20 for predicting no change, though it met the bar in devices and, over all the spectra, for a change of channel", "least_change_taken_as_resolved": "0.45 eV"}}, "failed": {"a barrier's change between two contacts, against spectra": "an error in a change of 0.23 eV, against a bar of 0.40 and 0.20 for predicting no change, though it beat that against devices"}}, "limits": "This is an ideal, clean and static contact to an undoped sheet, unlike a metal that is evaporated straight onto one. The free sheet's edges are moved rigidly, which leaves out the contact's screening of the gap and the mixing of their states. Barriers read from transistors can be far lower. Only pure Fe, Co and Ni have spin, and no charge density wave is looked for, though a contact's free top layer can relax into one. The sheet can shift one thin slab's work function by up to about 0.3 eV.", "caution": "Some of these results are doubtful; see the notes after them.", "definitions": "The electron barrier is the sheet's conduction edge less the Fermi level, and the hole barrier the Fermi level less its valence edge. The spacing is between the two facing planes of atoms. The work of separation parts the two without letting either relax.", "free_sheet": {"structure": "puckered", "lattice_A": [3.532, 4.607], "ionisation_energy_eV": 5.555, "electron_affinity_eV": 3.155}, "values": {"electron_barrier_eV": 1.342, "hole_barrier_eV": 1.058, "work_function_of_slab_underside_eV": 4.003, "vacuum_level_change_on_adding_sheet_eV": 0.73, "rigid_work_of_separation_J_per_m2": 4.809, "spacing_between_outer_planes_A": 1.373}, "cells": [{"contact_thickness": "9 planes", "contact_strains": [-0.0129, -0.0369], "area_A2": 162.73, "weight": 0.5, "values": {"electron_barrier_eV": 1.338, "hole_barrier_eV": 1.062, "work_function_of_slab_underside_eV": 3.96, "vacuum_level_change_on_adding_sheet_eV": 0.771, "rigid_work_of_separation_J_per_m2": 4.805, "spacing_between_outer_planes_A": 1.369}, "largest_force_eV_per_A": 0.038, "structure_from_learned_potential": {"cell_A": [[7.065, 9.213, 0.0], [-14.13, 4.607, 0.0], [0.0, 0.0, 26.44]], "symbols": ["Ge", "Ge", "S", "S", "Ge", "Ge", "S", "S", "Ge", "Ge", "S", "S", "Ge", "Ge", "S", "S", "Ge", "Ge", "S", "S", "Ge", "Ge", "S", "S", "Ge", "Ge", "S", "S", "Ge", "Ge", "S", "S", "Ge", "Ge", "S", "S", "Ge", "Ge", "S", "S", "Mo", "Mo", "Mo", "Mo", "Mo", "Mo", "Mo", "Mo", "Mo", "Mo", "Mo", "Mo", "Mo", "Mo", "Mo", "Mo", "Mo", "Mo", "Mo", "Mo", "Mo", "Mo", "Mo", "Mo", "Mo", "Mo", "Mo", "Mo", "Mo", "Mo", "Mo", "Mo", "Mo", "Mo", "Mo", "Mo", "Mo", "Mo", "Mo", "Mo", "Mo", "Mo", "Mo", "Mo", "Mo", "Mo", "Mo", "Mo", "Mo", "Mo", "Mo", "Mo", "Mo", "Mo", "Mo", "Mo", "Mo", "Mo", "Mo", "Mo", "Mo", "Mo", "Mo", "Mo", "Mo", "Mo", "Mo", "Mo", "Mo", "Mo", "Mo", "Mo", "Mo", "Mo", "Mo", "Mo", "Mo", "Mo", "Mo", "Mo", "Mo", "Mo", "Mo", "Mo", "Mo", "Mo", "Mo", "Mo", "Mo", "Mo"], "positions_A": [[-9.996, 4.364, 16.832], [-8.693, 7.371, 17.89], [-10.45, 6.023, 18.654], [-8.999, 7.472, 15.408], [-6.898, 4.721, 15.65], [-5.502, 6.629, 18.591], [-7.312, 5.207, 17.858], [-5.569, 7.644, 16.423], [-6.362, 9.921, 15.696], [-4.903, 11.932, 18.581], [-6.788, 10.58, 18.038], [-4.905, 13.025, 15.477], [-4.175, 5.027, 15.728], [-1.588, 6.99, 18.728], [-3.774, 5.183, 17.941], [-1.939, 7.83, 16.502], [-3.756, 9.164, 16.297], [-1.368, 11.004, 18.184], [-3.573, 10.0, 18.539], [-2.041, 11.124, 15.451], [-0.023, 1.501, 16.337], [1.785, 2.947, 18.704], [0.134, 1.096, 18.682], [1.827, 2.853, 16.321], [-0.878, 4.981, 14.88], [1.911, 7.085, 18.454], [0.128, 5.665, 18.028], [1.964, 8.658, 16.586], [0.402, 9.063, 14.898], [1.633, 10.729, 18.412], [-0.173, 9.271, 19.254], [2.114, 11.764, 15.529], [3.181, 5.737, 15.031], [5.355, 7.391, 17.698], [3.691, 5.666, 17.407], [6.149, 7.178, 15.427], [4.693, 9.878, 14.85], [5.094, 11.697, 19.123], [3.52, 9.998, 19.44], [5.26, 12.084, 16.703], [2.827, 8.24, 14.266], [1.392, 4.027, 14.252], [0.051, -0.054, 14.304], [-1.48, 7.382, 14.215], [-2.826, 3.228, 14.382], [-4.253, 10.727, 14.333], [-5.648, 6.511, 14.243], [-7.062, 2.415, 14.275], [-8.417, 9.585, 14.2], [-9.844, 5.499, 14.226], [5.137, 7.51, 13.298], [-10.37, 7.963, 13.354], [-11.751, 3.866, 13.142], [0.922, 6.583, 13.398], [-0.472, 2.431, 13.328], [-1.915, 9.838, 13.328], [-3.301, 5.677, 13.337], [-4.712, 1.53, 13.343], [-6.084, 8.946, 13.23], [-7.568, 4.797, 13.223], [-6.594, 11.363, 12.328], [-8.007, 7.217, 12.328], [-9.42, 3.071, 12.328], [3.297, 5.835, 12.328], [-12.246, 6.296, 12.328], [0.471, 9.06, 12.328], [-0.942, 4.914, 12.328], [-2.355, 0.768, 12.328], [-3.768, 8.139, 12.328], [-5.181, 3.992, 12.328], [-4.239, 10.595, 11.433], [-5.652, 6.449, 11.433], [-7.065, 2.303, 11.433], [-8.478, 9.674, 11.433], [-9.891, 5.528, 11.433], [2.826, 8.292, 11.433], [1.413, 4.146, 11.433], [0.0, 0.0, 11.433], [-1.413, 7.371, 11.433], [-2.826, 3.225, 11.433], [-1.884, 9.828, 10.478], [-3.297, 5.682, 10.478], [-4.71, 1.536, 10.478], [-6.123, 8.906, 10.478], [-7.536, 4.76, 10.478], [5.181, 7.524, 10.478], [-10.362, 7.985, 10.478], [-11.775, 3.839, 10.478], [0.942, 6.603, 10.478], [-0.471, 2.457, 10.478], [0.471, 9.06, 9.555], [-0.942, 4.914, 9.555], [-2.355, 0.768, 9.555], [-3.768, 8.139, 9.555], [-5.181, 3.992, 9.555], [-6.594, 11.363, 9.555], [-8.007, 7.217, 9.555], [-9.42, 3.071, 9.555], [3.297, 5.835, 9.555], [-12.246, 6.296, 9.555], [2.826, 8.292, 8.532], [1.413, 4.146, 8.532], [0.0, 0.0, 8.532], [-1.413, 7.371, 8.532], [-2.826, 3.225, 8.532], [-4.239, 10.595, 8.532], [-5.652, 6.449, 8.532], [-7.065, 2.303, 8.532], [-8.478, 9.674, 8.532], [-9.891, 5.528, 8.532], [5.181, 7.524, 7.736], [-10.362, 7.985, 7.736], [-4.71, 13.052, 7.736], [0.942, 6.603, 7.736], [-0.471, 2.457, 7.736], [-1.884, 9.828, 7.736], [-3.297, 5.682, 7.736], [2.355, 10.749, 7.736], [-6.123, 8.906, 7.736], [-7.536, 4.76, 7.736], [-6.594, 11.363, 7.0], [-8.007, 7.217, 7.0], [-9.42, 3.071, 7.0], [3.297, 5.835, 7.0], [-12.246, 6.296, 7.0], [0.471, 9.06, 7.0], [-0.942, 4.914, 7.0], [-2.355, 0.768, 7.0], [-3.768, 8.139, 7.0], [-5.181, 3.992, 7.0]]}, "structure_after_dft": {"cell_A": [[7.065, 9.213, 0.0], [-14.13, 4.607, 0.0], [0.0, 0.0, 26.44]], "symbols": ["Ge", "Ge", "S", "S", "Ge", "Ge", "S", "S", "Ge", "Ge", "S", "S", "Ge", "Ge", "S", "S", "Ge", "Ge", "S", "S", "Ge", "Ge", "S", "S", "Ge", "Ge", "S", "S", "Ge", "Ge", "S", "S", "Ge", "Ge", "S", "S", "Ge", "Ge", "S", "S", "Mo", "Mo", "Mo", "Mo", "Mo", "Mo", "Mo", "Mo", "Mo", "Mo", "Mo", "Mo", "Mo", "Mo", "Mo", "Mo", "Mo", "Mo", "Mo", "Mo", "Mo", "Mo", "Mo", "Mo", "Mo", "Mo", "Mo", "Mo", "Mo", "Mo", "Mo", "Mo", "Mo", "Mo", "Mo", "Mo", "Mo", "Mo", "Mo", "Mo", "Mo", "Mo", "Mo", "Mo", "Mo", "Mo", "Mo", "Mo", "Mo", "Mo", "Mo", "Mo", "Mo", "Mo", "Mo", "Mo", "Mo", "Mo", "Mo", "Mo", "Mo", "Mo", "Mo", "Mo", "Mo", "Mo", "Mo", "Mo", "Mo", "Mo", "Mo", "Mo", "Mo", "Mo", "Mo", "Mo", "Mo", "Mo", "Mo", "Mo", "Mo", "Mo", "Mo", "Mo", "Mo", "Mo", "Mo", "Mo", "Mo", "Mo"], "positions_A": [[-10.198, 4.242, 16.91], [-8.823, 7.434, 17.948], [-10.57, 5.996, 18.556], [-9.083, 7.537, 15.528], [-7.147, 4.764, 15.673], [-5.518, 6.541, 18.568], [-7.439, 5.289, 17.876], [-5.615, 7.64, 16.395], [-6.339, 10.0, 15.714], [-4.739, 11.93, 18.693], [-6.654, 10.606, 17.994], [-4.977, 12.906, 15.473], [-4.369, 4.91, 15.725], [-1.42, 7.17, 18.904], [-3.988, 4.933, 17.926], [-2.103, 7.561, 16.527], [-3.751, 9.057, 16.267], [-1.474, 10.93, 18.221], [-3.584, 9.889, 18.533], [-1.986, 11.081, 15.564], [0.08, 1.792, 16.042], [1.762, 2.99, 18.813], [0.094, 1.339, 18.652], [1.872, 3.12, 16.351], [-0.868, 4.954, 14.964], [2.099, 7.106, 18.567], [0.266, 5.788, 18.157], [1.893, 8.69, 16.597], [0.366, 8.998, 14.904], [1.811, 10.788, 18.01], [-0.194, 9.233, 19.096], [2.069, 11.797, 15.564], [3.209, 5.848, 15.005], [5.467, 7.416, 17.798], [3.771, 5.746, 17.441], [6.176, 7.211, 15.473], [4.654, 9.856, 14.932], [5.223, 11.932, 19.029], [3.81, 10.105, 18.859], [5.396, 12.452, 16.518], [2.78, 8.243, 14.256], [1.413, 4.045, 14.23], [0.057, -0.067, 14.27], [-1.511, 7.341, 14.236], [-2.893, 3.192, 14.28], [-4.196, 10.711, 14.326], [-5.677, 6.474, 14.203], [-7.089, 2.435, 14.234], [-8.411, 9.572, 14.203], [-9.811, 5.554, 14.207], [5.156, 7.509, 13.352], [-10.34, 7.964, 13.353], [-11.739, 3.878, 13.181], [0.921, 6.573, 13.389], [-0.459, 2.432, 13.325], [-1.89, 9.839, 13.37], [-3.33, 5.641, 13.366], [-4.735, 1.544, 13.332], [-6.092, 8.94, 13.27], [-7.566, 4.805, 13.228], [-6.594, 11.363, 12.337], [-8.007, 7.217, 12.337], [-9.42, 3.071, 12.337], [3.297, 5.835, 12.337], [-12.246, 6.296, 12.337], [0.471, 9.06, 12.337], [-0.942, 4.914, 12.337], [-2.355, 0.768, 12.337], [-3.768, 8.139, 12.337], [-5.181, 3.992, 12.337], [-4.239, 10.595, 11.456], [-5.652, 6.449, 11.456], [-7.065, 2.303, 11.456], [-8.478, 9.674, 11.456], [-9.891, 5.528, 11.456], [2.826, 8.292, 11.456], [1.413, 4.146, 11.456], [0.0, 0.0, 11.456], [-1.413, 7.371, 11.456], [-2.826, 3.225, 11.456], [-1.884, 9.828, 10.455], [-3.297, 5.682, 10.455], [-4.71, 1.536, 10.455], [-6.123, 8.906, 10.455], [-7.536, 4.76, 10.455], [5.181, 7.524, 10.455], [-10.362, 7.985, 10.455], [-11.775, 3.839, 10.455], [0.942, 6.603, 10.455], [-0.471, 2.457, 10.455], [0.471, 9.06, 9.564], [-0.942, 4.914, 9.564], [-2.355, 0.768, 9.564], [-3.768, 8.139, 9.564], [-5.181, 3.992, 9.564], [-6.594, 11.363, 9.564], [-8.007, 7.217, 9.564], [-9.42, 3.071, 9.564], [3.297, 5.835, 9.564], [-12.246, 6.296, 9.564], [2.826, 8.292, 8.524], [1.413, 4.146, 8.524], [0.0, 0.0, 8.524], [-1.413, 7.371, 8.524], [-2.826, 3.225, 8.524], [-4.239, 10.595, 8.524], [-5.652, 6.449, 8.524], [-7.065, 2.303, 8.524], [-8.478, 9.674, 8.524], [-9.891, 5.528, 8.524], [5.181, 7.524, 7.778], [-10.362, 7.985, 7.778], [-4.71, 13.052, 7.778], [0.942, 6.603, 7.778], [-0.471, 2.457, 7.778], [-1.884, 9.828, 7.778], [-3.297, 5.682, 7.778], [2.355, 10.749, 7.778], [-6.123, 8.906, 7.778], [-7.536, 4.76, 7.778], [-6.594, 11.363, 7.018], [-8.007, 7.217, 7.018], [-9.42, 3.071, 7.018], [3.297, 5.835, 7.018], [-12.246, 6.296, 7.018], [0.471, 9.06, 7.018], [-0.942, 4.914, 7.018], [-2.355, 0.768, 7.018], [-3.768, 8.139, 7.018], [-5.181, 3.992, 7.018]]}}, {"contact_thickness": "10 planes", "contact_strains": [-0.0129, -0.0369], "area_A2": 162.73, "weight": 0.5, "values": {"electron_barrier_eV": 1.345, "hole_barrier_eV": 1.054, "work_function_of_slab_underside_eV": 4.046, "vacuum_level_change_on_adding_sheet_eV": 0.688, "rigid_work_of_separation_J_per_m2": 4.812, "spacing_between_outer_planes_A": 1.377}, "largest_force_eV_per_A": 0.02, "structure_from_learned_potential": {"cell_A": [[7.065, 9.213, 0.0], [-14.13, 4.607, 0.0], [0.0, 0.0, 27.29]], "symbols": ["Ge", "Ge", "S", "S", "Ge", "Ge", "S", "S", "Ge", "Ge", "S", "S", "Ge", "Ge", "S", "S", "Ge", "Ge", "S", "S", "Ge", "Ge", "S", "S", "Ge", "Ge", "S", "S", "Ge", "Ge", "S", "S", "Ge", "Ge", "S", "S", "Ge", "Ge", "S", "S", "Mo", "Mo", "Mo", "Mo", "Mo", "Mo", "Mo", "Mo", "Mo", "Mo", "Mo", "Mo", "Mo", "Mo", "Mo", "Mo", "Mo", "Mo", "Mo", "Mo", "Mo", "Mo", "Mo", "Mo", "Mo", "Mo", "Mo", "Mo", "Mo", "Mo", "Mo", "Mo", "Mo", "Mo", "Mo", "Mo", "Mo", "Mo", "Mo", "Mo", "Mo", "Mo", "Mo", "Mo", "Mo", "Mo", "Mo", "Mo", "Mo", "Mo", "Mo", "Mo", "Mo", "Mo", "Mo", "Mo", "Mo", "Mo", "Mo", "Mo", "Mo", "Mo", "Mo", "Mo", "Mo", "Mo", "Mo", "Mo", "Mo", "Mo", "Mo", "Mo", "Mo", "Mo", "Mo", "Mo", "Mo", "Mo", "Mo", "Mo", "Mo", "Mo", "Mo", "Mo", "Mo", "Mo", "Mo", "Mo", "Mo", "Mo", "Mo", "Mo", "Mo", "Mo", "Mo", "Mo", "Mo", "Mo", "Mo", "Mo"], "positions_A": [[-9.965, 4.314, 17.591], [-8.732, 7.284, 18.823], [-10.483, 5.883, 19.475], [-9.064, 7.498, 16.356], [-6.864, 4.677, 16.561], [-5.531, 6.547, 19.545], [-7.343, 5.162, 18.751], [-5.595, 7.619, 17.379], [-6.394, 9.857, 16.63], [-5.018, 11.96, 19.301], [-6.865, 10.511, 18.953], [-4.957, 12.87, 16.457], [-4.146, 5.039, 16.66], [-1.472, 7.214, 19.716], [-3.84, 5.116, 18.865], [-2.015, 7.755, 17.422], [-3.79, 9.124, 17.201], [-1.46, 10.982, 19.052], [-3.668, 10.018, 19.407], [-2.056, 11.125, 16.357], [0.042, 1.538, 17.243], [1.813, 2.833, 19.723], [0.12, 1.097, 19.611], [1.784, 3.0, 17.32], [-0.864, 4.985, 15.81], [1.938, 7.052, 19.474], [0.144, 5.723, 19.023], [2.006, 8.609, 17.543], [0.397, 9.06, 15.865], [1.722, 10.573, 19.0], [-0.243, 9.2, 20.041], [2.136, 11.76, 16.42], [3.203, 5.784, 15.969], [5.344, 7.392, 18.658], [3.678, 5.695, 18.379], [6.124, 7.173, 16.367], [4.721, 9.88, 15.806], [5.068, 11.71, 20.044], [3.527, 10.004, 20.29], [5.278, 12.073, 17.613], [2.842, 8.26, 15.184], [1.412, 4.043, 15.181], [0.066, -0.069, 15.242], [-1.461, 7.387, 15.147], [-2.814, 3.237, 15.293], [-4.274, 10.685, 15.237], [-5.65, 6.507, 15.172], [-7.05, 2.377, 15.184], [-8.441, 9.59, 15.136], [-9.807, 5.523, 15.091], [5.139, 7.512, 14.226], [-10.372, 7.974, 14.261], [-11.748, 3.868, 14.1], [0.937, 6.589, 14.33], [-0.459, 2.432, 14.255], [-1.915, 9.83, 14.239], [-3.302, 5.688, 14.258], [-4.701, 1.521, 14.245], [-6.101, 8.934, 14.148], [-7.559, 4.8, 14.142], [-6.594, 11.363, 13.267], [-8.007, 7.217, 13.267], [-9.42, 3.071, 13.267], [3.297, 5.835, 13.267], [-12.246, 6.296, 13.267], [0.471, 9.06, 13.267], [-0.942, 4.914, 13.267], [-2.355, 0.768, 13.267], [-3.768, 8.139, 13.267], [-5.181, 3.992, 13.267], [-4.239, 10.595, 12.394], [-5.652, 6.449, 12.394], [-7.065, 2.303, 12.394], [-8.478, 9.674, 12.394], [-9.891, 5.528, 12.394], [2.826, 8.292, 12.394], [1.413, 4.146, 12.394], [0.0, 0.0, 12.394], [-1.413, 7.371, 12.394], [-2.826, 3.225, 12.394], [-1.884, 9.828, 11.401], [-3.297, 5.682, 11.401], [-4.71, 1.536, 11.401], [-6.123, 8.906, 11.401], [-7.536, 4.76, 11.401], [5.181, 7.524, 11.401], [-10.362, 7.985, 11.401], [-11.775, 3.839, 11.401], [0.942, 6.603, 11.401], [-0.471, 2.457, 11.401], [0.471, 9.06, 10.497], [-0.942, 4.914, 10.497], [-2.355, 0.768, 10.497], [-3.768, 8.139, 10.497], [-5.181, 3.992, 10.497], [-6.594, 11.363, 10.497], [-8.007, 7.217, 10.497], [-9.42, 3.071, 10.497], [3.297, 5.835, 10.497], [-12.246, 6.296, 10.497], [2.826, 8.292, 9.536], [1.413, 4.146, 9.536], [0.0, 0.0, 9.536], [-1.413, 7.371, 9.536], [-2.826, 3.225, 9.536], [-4.239, 10.595, 9.536], [-5.652, 6.449, 9.536], [-7.065, 2.303, 9.536], [-8.478, 9.674, 9.536], [-9.891, 5.528, 9.536], [5.181, 7.524, 8.538], [-10.362, 7.985, 8.538], [-4.71, 13.052, 8.538], [0.942, 6.603, 8.538], [-0.471, 2.457, 8.538], [-1.884, 9.828, 8.538], [-3.297, 5.682, 8.538], [2.355, 10.749, 8.538], [-6.123, 8.906, 8.538], [-7.536, 4.76, 8.538], [-6.594, 11.363, 7.736], [-8.007, 7.217, 7.736], [-9.42, 3.071, 7.736], [3.297, 5.835, 7.736], [-12.246, 6.296, 7.736], [0.471, 9.06, 7.736], [-0.942, 4.914, 7.736], [-2.355, 0.768, 7.736], [-3.768, 8.139, 7.736], [-5.181, 3.992, 7.736], [-4.239, 10.595, 7.0], [-5.652, 6.449, 7.0], [0.0, 11.517, 7.0], [-8.478, 9.674, 7.0], [-9.891, 5.528, 7.0], [2.826, 8.292, 7.0], [1.413, 4.146, 7.0], [0.0, 0.0, 7.0], [-1.413, 7.371, 7.0], [-2.826, 3.225, 7.0]]}, "structure_after_dft": {"cell_A": [[7.065, 9.213, 0.0], [-14.13, 4.607, 0.0], [0.0, 0.0, 27.29]], "symbols": ["Ge", "Ge", "S", "S", "Ge", "Ge", "S", "S", "Ge", "Ge", "S", "S", "Ge", "Ge", "S", "S", "Ge", "Ge", "S", "S", "Ge", "Ge", "S", "S", "Ge", "Ge", "S", "S", "Ge", "Ge", "S", "S", "Ge", "Ge", "S", "S", "Ge", "Ge", "S", "S", "Mo", "Mo", "Mo", "Mo", "Mo", "Mo", "Mo", "Mo", "Mo", "Mo", "Mo", "Mo", "Mo", "Mo", "Mo", "Mo", "Mo", "Mo", "Mo", "Mo", "Mo", "Mo", "Mo", "Mo", "Mo", "Mo", "Mo", "Mo", "Mo", "Mo", "Mo", "Mo", "Mo", "Mo", "Mo", "Mo", "Mo", "Mo", "Mo", "Mo", "Mo", "Mo", "Mo", "Mo", "Mo", "Mo", "Mo", "Mo", "Mo", "Mo", "Mo", "Mo", "Mo", "Mo", "Mo", "Mo", "Mo", "Mo", "Mo", "Mo", "Mo", "Mo", "Mo", "Mo", "Mo", "Mo", "Mo", "Mo", "Mo", "Mo", "Mo", "Mo", "Mo", "Mo", "Mo", "Mo", "Mo", "Mo", "Mo", "Mo", "Mo", "Mo", "Mo", "Mo", "Mo", "Mo", "Mo", "Mo", "Mo", "Mo", "Mo", "Mo", "Mo", "Mo", "Mo", "Mo", "Mo", "Mo", "Mo", "Mo"], "positions_A": [[-10.194, 4.227, 17.878], [-8.772, 7.431, 18.856], [-10.527, 6.01, 19.497], [-9.04, 7.522, 16.431], [-7.129, 4.77, 16.587], [-5.492, 6.54, 19.487], [-7.408, 5.274, 18.794], [-5.609, 7.644, 17.317], [-6.327, 10.032, 16.62], [-4.732, 11.927, 19.649], [-6.645, 10.618, 18.914], [-4.947, 12.953, 16.377], [-4.354, 4.911, 16.647], [-1.401, 7.165, 19.801], [-3.942, 4.949, 18.842], [-2.072, 7.608, 17.44], [-3.76, 9.061, 17.178], [-1.478, 10.928, 19.12], [-3.574, 9.886, 19.451], [-1.981, 11.102, 16.472], [0.076, 1.705, 17.084], [1.801, 3.005, 19.657], [0.118, 1.298, 19.531], [1.904, 3.017, 17.218], [-0.868, 4.93, 15.863], [2.102, 7.094, 19.457], [0.273, 5.779, 19.029], [1.896, 8.697, 17.511], [0.379, 8.997, 15.801], [1.789, 10.771, 18.952], [-0.175, 9.242, 20.022], [2.064, 11.801, 16.481], [3.225, 5.826, 15.899], [5.475, 7.405, 18.709], [3.782, 5.733, 18.332], [6.193, 7.224, 16.387], [4.668, 9.864, 15.832], [5.192, 11.908, 19.929], [3.774, 10.087, 19.849], [5.406, 12.42, 17.451], [2.792, 8.255, 15.168], [1.413, 4.056, 15.125], [0.058, -0.04, 15.203], [-1.507, 7.338, 15.152], [-2.889, 3.194, 15.209], [-4.178, 10.72, 15.25], [-5.659, 6.474, 15.126], [-7.084, 2.424, 15.137], [-8.4, 9.572, 15.113], [-9.825, 5.549, 15.133], [5.156, 7.511, 14.274], [-10.327, 7.96, 14.274], [-11.74, 3.883, 14.085], [0.923, 6.565, 14.33], [-0.46, 2.432, 14.248], [-1.889, 9.835, 14.288], [-3.324, 5.639, 14.284], [-4.731, 1.548, 14.248], [-6.086, 8.945, 14.184], [-7.565, 4.8, 14.144], [-6.594, 11.363, 13.253], [-8.007, 7.217, 13.253], [-9.42, 3.071, 13.253], [3.297, 5.835, 13.253], [-12.246, 6.296, 13.253], [0.471, 9.06, 13.253], [-0.942, 4.914, 13.253], [-2.355, 0.768, 13.253], [-3.768, 8.139, 13.253], [-5.181, 3.992, 13.253], [-4.239, 10.595, 12.38], [-5.652, 6.449, 12.38], [-7.065, 2.303, 12.38], [-8.478, 9.674, 12.38], [-9.891, 5.528, 12.38], [2.826, 8.292, 12.38], [1.413, 4.146, 12.38], [0.0, 0.0, 12.38], [-1.413, 7.371, 12.38], [-2.826, 3.225, 12.38], [-1.884, 9.828, 11.406], [-3.297, 5.682, 11.406], [-4.71, 1.536, 11.406], [-6.123, 8.906, 11.406], [-7.536, 4.76, 11.406], [5.181, 7.524, 11.406], [-10.362, 7.985, 11.406], [-11.775, 3.839, 11.406], [0.942, 6.603, 11.406], [-0.471, 2.457, 11.406], [0.471, 9.06, 10.504], [-0.942, 4.914, 10.504], [-2.355, 0.768, 10.504], [-3.768, 8.139, 10.504], [-5.181, 3.992, 10.504], [-6.594, 11.363, 10.504], [-8.007, 7.217, 10.504], [-9.42, 3.071, 10.504], [3.297, 5.835, 10.504], [-12.246, 6.296, 10.504], [2.826, 8.292, 9.534], [1.413, 4.146, 9.534], [0.0, 0.0, 9.534], [-1.413, 7.371, 9.534], [-2.826, 3.225, 9.534], [-4.239, 10.595, 9.534], [-5.652, 6.449, 9.534], [-7.065, 2.303, 9.534], [-8.478, 9.674, 9.534], [-9.891, 5.528, 9.534], [5.181, 7.524, 8.595], [-10.362, 7.985, 8.595], [-4.71, 13.052, 8.595], [0.942, 6.603, 8.595], [-0.471, 2.457, 8.595], [-1.884, 9.828, 8.595], [-3.297, 5.682, 8.595], [2.355, 10.749, 8.595], [-6.123, 8.906, 8.595], [-7.536, 4.76, 8.595], [-6.594, 11.363, 7.765], [-8.007, 7.217, 7.765], [-9.42, 3.071, 7.765], [3.297, 5.835, 7.765], [-12.246, 6.296, 7.765], [0.471, 9.06, 7.765], [-0.942, 4.914, 7.765], [-2.355, 0.768, 7.765], [-3.768, 8.139, 7.765], [-5.181, 3.992, 7.765], [-4.239, 10.595, 6.998], [-5.652, 6.449, 6.998], [0.0, 11.517, 6.998], [-8.478, 9.674, 6.998], [-9.891, 5.528, 6.998], [2.826, 8.292, 6.998], [1.413, 4.146, 6.998], [0.0, 0.0, 6.998], [-1.413, 7.371, 6.998], [-2.826, 3.225, 6.998]]}}], "notes_on_the_results": {"notes": ["in the first cell, the atoms of the sheet's lowest plane lie from 0.66 to 2.67 Å over the contact's top plane, and the barriers are means over places that differ by up to 0.57 eV", "in the second cell, the atoms of the sheet's lowest plane lie from 0.64 to 2.72 Å over the contact's top plane, and the barriers are means over places that differ by up to 0.56 eV", "a bond in the sheet has changed by over 10%, so the barriers only say where the free sheet's edges would lie"]}, "run_times": ["starting structure from the learned potential PET-MAD, 2 runs (130 to 140 atoms): 100 to 114 s each on 16 vCPUs (Intel Xeon).", "r²SCAN+rVV10 relaxation in our DFT code, 2 runs (130 to 140 atoms): 1,359 to 2,272 s each on 60 vCPUs (AMD EPYC).", "r²SCAN+rVV10 single point in our DFT code, 2 runs (130 to 140 atoms): 174 to 224 s each on 60 vCPUs (AMD EPYC).", "r²SCAN+rVV10 single points on the whole and its two parts in our DFT code, 2 runs (130 to 140 atoms): 268 to 440 s each on 60 vCPUs (AMD EPYC)."]}